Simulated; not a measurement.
{"formula": "ScCoAl", "space_group": "Pnma", "property": "orbital make-up of the electronic states", "method": {"name": "r²SCAN, with Löwdin's projections of the states", "program": "our DFT code", "known_error": "In our tests on 61 crystals, our DFT code and VASP agreed within 0.05 eV on a centre and 1 point on a share nine times in ten, but another choice of orbitals often changes a share by 10 to 60% of itself, and typically moves a centre by 0.1 eV, or by 0.3 for an early metal's d and 0.7 for a metal's p."}, "notes": ["Our DFT code projects the states on free atoms' orbitals, made orthogonal by Löwdin's method, and our own script averages over energy, so counts and shares are approximate.", "A shell's centre is the mean energy of the middle 80% of its filled states, over all its element's atoms, and its marks are the means around their 10% and 90% points. Its count includes its share of the bonds, so a formally empty shell has one too.", "Energies are from the Fermi level, and states are counted down to −12 eV, or −17 for Sc 3d and Al 3p. A shell may have gaps between its marks, so its centre is a mean and needn't be a level. Weight in a distant band can pull a mark far out, and the centre too.", "Densities of states are of both spins, and are converged to about 5%, except beside narrow peaks and in dips. Those at the Fermi level are averaged over about 0.1 eV, so beside a steep edge they take in its tail.", "The rest of the states lies in shells that aren't named, such as most elements' outer s, or in no orbital, as between the atoms. Most metals' empty p shells aren't projected on, so their neighbours' counts and shares take in part of that weight.", "The d shell of Sc is wide enough to take in part of the neighbours' states, so its weight in the filled states and at the Fermi level can be too high.", "The remaining notes are on the crystal's structure and ground state.", "r²SCAN puts the magnetic metals Cr, Fe and Co too low in energy beside many of their compounds, so one that has been made can seem unstable, most of all where that element is among its competing phases.", "r²SCAN can give a metal moments that are too large, or that the real one lacks, and can choose the wrong order."], "caution": "The crystal's structure or ground state is in some doubt; see the notes after the results.", "values": {"filled_shells": {"Sc 3d": {"electrons_per_atom": 1.9, "centre_eV": -1.77, "lower_mark_eV": -4.6, "upper_mark_eV": -0.3}, "Co 3d": {"electrons_per_atom": 8.0, "centre_eV": -1.85, "lower_mark_eV": -3.1, "upper_mark_eV": -0.8}, "Al 3p": {"electrons_per_atom": 2.5, "centre_eV": -2.54, "lower_mark_eV": -5.1, "upper_mark_eV": -0.6}}, "states_at_the_fermi_level_per_eV_per_atom": 0.72, "mean_states_per_eV_per_atom_in_ranges_from_the_fermi_level": {"−1.5 to 0 eV": 1.07, "−0.3 to 0 eV": 0.69, "0 to 0.3 eV": 0.55, "0 to 1.5 eV": 0.56}, "shares_at_the_fermi_level_percent": {"Sc 3d": 37, "Co 3d": 34, "Al 3p": 20, "the rest": 9}, "states_at_the_fermi_level_per_eV_per_atom_of_its_element": {"Sc 3d": 0.81, "Co 3d": 0.73, "Al 3p": 0.44}}, "structure": {"cell": {"a": 6.912, "b": 4.337, "c": 6.41}, "sites": [["Sc", "4c", 0.0268, 0.25, 0.1901], ["Co", "4c", 0.3518, 0.25, 0.944], ["Al", "4c", 0.1927, 0.25, 0.6161]], "relaxed_in": "r²SCAN", "starting_structure": "a calculated one from the Open Quantum Materials Database"}, "ground_state": {"method": "r²SCAN", "program": "our DFT code", "energy_above_hull_meV_per_atom": 55, "magnetic_order": "antiferromagnetic"}, "notes_on_the_results": {"notes": ["Within 1.5 eV of the Fermi level the density of states, per eV and atom and averaged over about 0.1 eV, is highest (1.93) at −1.10 eV. It stays above half of that from −2.93 to −0.68 eV, which reaches beyond those 1.5 eV. Within 1.5 eV of the Fermi level it is lowest (0.31) at +1.10 eV.", "The remaining notes are on the crystal's structure and ground state.", "Another structure of this formula, one from the Materials Project in space group Amm2, lies 18 meV per atom below the crystal."]}, "run_times": {"this_property": ["Our DFT code, r²SCAN single point with density of states (12 atoms, 240 k-points, 1,500-point k-mesh for the density of states, spin-polarised): 59 s on 16 vCPUs (AMD EPYC)."]}}